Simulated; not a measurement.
{"step": "H2* + I* → HI* + H*", "face": "η₂-CuAl(001)", "about": "Part of a network of reactions for the thermal atomic layer deposition of CuAl on itself. The slab was cut from the crystal at rev-vdW-DF2's lattice (a = 12.064, b = 4.085, c = 6.914 Å), and is 11.3 Å thick, with its lowest 70% of atoms held and Al and Cu outermost. That cell is monoclinic, with β = 124.9°. In rev-vdW-DF2 it had the lowest surface energy of 43 endings of 6 low-index faces that aren't polar, each in its smallest cell, at chemical potentials midway between those of the film's equilibria with its two neighbouring solids. In rev-vdW-DF2's tests of this slab with Cl, CO and an adatom, a finer k-mesh than the energies' moved an energy of adsorption by up to 0.02 eV (1.6%), a wider cell (where the site was the same) by 0.01 eV (1.1%), and more held layers by 0.05 eV (3.6%), where the percentages are of those energies' mean size. The film is taken to be this form of the crystal, though it may grow in another, or be amorphous.", "method": "Plane-wave PAW DFT in our DFT code. rev-vdW-DF2 made the structures and vibrations, from starts that learned potentials proposed, and r²SCAN+rVV10, optB88-vdW and RPBE are single points on those structures. optB88-vdW is close kin to rev-vdW-DF2, so their agreement shows little, and RPBE has no dispersion, so it binds large fragments too weakly. A star marks what is adsorbed. Each fragment is alone in its cell on a clean face, where a film that grows is crowded and rough. Energies are electronic, with no zero-point energy unless they say so. The slab is Al60Cu55, with its lowest 80 atoms held, in a cell of 1.23 nm² by 32.5 Å, with a dipole correction. Its k-mesh is 2×2 shifted for structures and 3×3 shifted for energies, which are extrapolated from a Gaussian smearing of 0.2 eV. Each energy had a search for lower electronic states. rev-vdW-DF2's also tested for a magnet, and the other methods have spin only where it found one. Wavenumbers are with the slab held still, so by the reduced mass the stretch of a bond to one of its atoms is too low, by up to about half where that atom is much the lighter. Reactants and products are each at their lowest found, and apart, from runs that aren't among those timed here. For a metal complex that any cycle doses, a whole silane, H2, O2, O3 and N2O, that is only among the forms in which it lands from the gas. Atoms count as bonded within 1.22 times the sum of their covalent radii plus 0.1 Å, and hollows of different stacking aren't told apart.", "search": "The learned potential PET-MAD began 18 scans and 40 guesses with the bonds half made, and refined the lowest, which it also tried at 24 other places. Another learned potential climbed from 32 copies of the lowest tops. DFT tried 2 of the lowest paths, and a lower one may exist. Moves between sites and conformers are taken to be faster than the step. One calculator jumped between all these structures, which is the likely cause of any warning on its trajectory's energy.", "known_errors": ["Against 15 barriers of small molecules on Ru, Rh, Ir and NiAl, derived from measurements (three are those of functionals that match molecular beams, one of them RPBE), the mean absolute error was 0.41 eV (46% of the mean size) in rev-vdW-DF2, 0.50 (55%) in r²SCAN+rVV10, 0.35 (39%) in optB88-vdW and 0.16 (18%) in RPBE. On average rev-vdW-DF2 put the 7 from the gas 0.56 eV (77%) too low, the 5 splittings on the surface 0.29 eV (31%) too low and the 3 recombinations 0.28 eV (22%) too high. In rev-vdW-DF2, 29 differences between them of over 0.2 eV (0.87 on average) were 58% off, and 86% had the right sign. So rev-vdW-DF2 missed our pass mark (0.2 eV and 25%, with differences under 50% off and 85% right in sign). RPBE met it. Trends between faces are barely tested. No measured case had a halogen, a precursor or a large ligand, or was on Mo or a silicide.", "A random 162 steps were searched again on PET-MAD alone, about three times as hard and from another seed. In rev-vdW-DF2 its top was over 0.1 eV lower (about 14% of a typical barrier) in 24, and that much higher in 11. Only 10 of the lower ones were converged saddles that lead to the products, and those were at most 0.5 eV lower.", "As a test of the program alone, VASP made r²SCAN+rVV10 single points on the same structures for 1099 steps of smaller fragments without spin. Its barriers differed from our DFT code's by a mean 0.004 eV (0.6% of their mean size), and by at most 0.03."], "outcome": "The top is a saddle that was converged on DFT's forces, with a negative curvature along its mode. DFT relaxations from its two sides gave the structures before and after it. Those could stop at 0.05 eV/Å, so either may be a shelf and no true minimum.", "top_above_the_reactants_eV": {"rev-vdW-DF2": 1.4, "r²SCAN+rVV10": 1.46, "optB88-vdW": 1.4, "RPBE": 1.47, "range": "0.07 eV, 5% of their mean size (0.06 eV without RPBE)"}, "reaction_energy_eV": {"rev-vdW-DF2": 1.37, "r²SCAN+rVV10": 1.43, "optB88-vdW": 1.38, "RPBE": 1.43, "range": "0.06 eV, 4% of their mean size (0.06 eV without RPBE)", "signs": "agree"}, "rates": {"about": "By transition-state theory, at kT/h over the highest in free energy of the top and the two sides, with no tunnelling, diffusion or count of equivalent paths. Where two fragments meet, a constant is per site, and is to be multiplied by both coverages. The adsorbate's atoms vibrate harmonically on a rigid slab, with imaginary modes and those under 50 cm⁻¹ raised to that, which understates the entropy of what is loosely bound.", "°C": [200, 300, 400], "forward": {"rev-vdW-DF2_zero_point_change_to_the_top_eV": 0.01, "rev-vdW-DF2_prefactor_over_the_top_at_300_°C_per_s": "1.2e+11", "log10_rate_constant_per_s": {"rev-vdW-DF2": [-3.8, -1.3, 0.4], "r²SCAN+rVV10": [-4.4, -1.8, 0.0], "optB88-vdW": [-3.8, -1.3, 0.5], "RPBE": [-4.5, -1.9, 0.0], "range": [0.7, 0.6, 0.5], "range_without_RPBE": [0.6, 0.5, 0.5]}}, "backward": {"rev-vdW-DF2_zero_point_change_to_the_top_eV": -0.01, "rev-vdW-DF2_prefactor_over_the_top_at_300_°C_per_s": "4.9e+12", "log10_rate_constant_per_s": {"rev-vdW-DF2": [12.4, 12.5, 12.5], "r²SCAN+rVV10": [12.5, 12.5, 12.6], "optB88-vdW": [12.5, 12.6, 12.6], "RPBE": [12.3, 12.4, 12.4], "range": [0.2, 0.2, 0.2], "range_without_RPBE": [0.1, 0.1, 0.1]}}}, "in_rev-vdW-DF2": {"apart": {"H2*": "no bond to the slab", "I*": "I to 2 Al", "H*": "H to 1 Al", "HI*": "I to 1 Al"}, "along_the_path": {"before": {"eV_against_the_top_on_the_structures_mesh": -1.42, "parting_H1–H2_Å": 0.75, "forming_H2–I3_Å": 3.42, "bonded": "I to 2 Al"}, "top": {"eV_against_the_top_on_the_structures_mesh": 0.0, "parting_H1–H2_Å": 2.99, "forming_H2–I3_Å": 1.64, "bonded": "H to 1 Al; I to 1 Al"}, "after": {"eV_against_the_top_on_the_structures_mesh": -0.04, "parting_H1–H2_Å": 4.33, "forming_H2–I3_Å": 1.66, "bonded": "H to 1 Al; I to 1 Al"}}, "at_the_top": {"bonds_to_the_slab_Å": {"H1–Al(s)": [1.61], "I3–Al(s)": [3.12]}, "own_bonds_Å": {"H2–I3": 1.64}, "bader_charge_e": -0.73, "bader_charges_e": {"H1": -0.72, "H2": -0.03, "I3": 0.02}, "work_function_eV": {"clean": 4.09, "with_it": 4.01}, "largest_move_of_a_slab_atom_Å": 0.54, "wavenumbers_cm-1": "130i 17 34 44 270 452 472 1715 2108", "structure_Å": "H1 0.00 0.00 1.82; H2 2.51 -0.77 3.25; I3 2.97 -2.29 2.82; Al(s) 0.21 0.46 0.29; Al(s) 3.77 -1.47 -0.09"}}, "run_times": ["a search for a fragment's poses with the learned potential PET-MAD (117 atoms): 238 s on 16 vCPUs (AMD EPYC).", "a search for a step's saddles with the learned potential PET-MAD (118 atoms): 2,039 s on 16 vCPUs (AMD EPYC).", "rev-vdW-DF2 search for a saddle and its ends in our DFT code, with the learned potential PET-MAD choosing the steps, 2 runs (118 atoms): 723 to 1,083 s each on 16 vCPUs (AMD EPYC).", "rev-vdW-DF2 relaxation of a slab in our DFT code (115 atoms): 109 s on 16 vCPUs (Intel Xeon).", "rev-vdW-DF2 single point on a slab in our DFT code, with a search for lower electronic states, 3 runs (115 to 118 atoms): 58 to 1,156 s each on 16 vCPUs (Intel Xeon).", "r²SCAN+rVV10 single point on a slab in our DFT code, with a search for lower electronic states, 2 runs (115 to 118 atoms): 227 to 265 s each on 16 vCPUs (AMD EPYC).", "optB88-vdW single point on a slab in our DFT code, with a search for lower electronic states, 2 runs (115 to 118 atoms): 67 to 69 s each on 16 vCPUs (AMD EPYC).", "RPBE single point on a slab in our DFT code, with a search for lower electronic states, 2 runs (115 to 118 atoms): 63 to 68 s each on 16 vCPUs (AMD EPYC, Intel Xeon).", "searches for saddles and their ends with a learned potential, and not DFT (118 atoms): 32 s on one shared H100.", "rev-vdW-DF2 force constants of an adsorbate by finite differences in our DFT code (118 atoms): 690 s on 16 vCPUs (Intel Xeon)."]}